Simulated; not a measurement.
{"formula": "Ca2IrPdAl4", "space_group": "Amm2", "property": "plasma frequency and Fermi velocity", "method": {"name": "r²SCAN", "program": "The DFT code and BoltzTraP2 26.3.1", "known_error": "In our tests on 28 metals, its plasma frequencies missed the measured ones by 13% in the median and were mostly too high, most of all in the magnets Fe and FeSn, at 1.7 and 2.6 times the measured."}, "notes": ["BoltzTraP2 interpolated the bands from 1540 irreducible k-points. The sums over the Fermi surface are at 300 K, without spin–orbit coupling. The plasma frequency is Drude's, unscreened. All electrons are taken to have one mean free path λ, which isn't calculated. Correlations that make electrons heavier are left out."], "structure": {"cell": {"a": 7.254, "b": 4.195, "c": 10.536}, "sites": [["Ca", "2a", 0, 0, 0], ["Ca", "2b", 0.5, 0, 0.1119], ["Ir", "2a", 0, 0, 0.2732], ["Pd", "2b", 0.5, 0, 0.8385], ["Al", "4c", 0.1874, 0, 0.7251], ["Al", "4c", 0.3047, 0, 0.3872]], "relaxed_in": "r²SCAN", "starting_structure": "a calculated one from the Open Quantum Materials Database"}, "values": {"plasma_frequency_eV": 4.34, "rms_fermi_velocity_1e5_m_per_s": 5.68, "resistivity_times_mean_free_path_1e-16_ohm_m2": 15.8, "lowest_plasma_frequency_eV": 3.16, "highest_plasma_frequency_eV": 5.06, "resistivity_times_mean_free_path_along_best_axis_1e-16_ohm_m2": 11.9, "resistivity_times_mean_free_path_along_worst_axis_1e-16_ohm_m2": 24.9}, "ground_state": {"method": "r²SCAN", "program": "dft", "energy_above_hull_meV_per_atom": 28, "magnetic_order": "none"}, "notes_on_the_results": {"notes": ["The plasma frequency is 5.06 eV along b, 4.56 along a and 3.16 along c, with a root mean square of 4.34. On their own k-mesh, these sums have 0.45 states per eV and atom at the Fermi level.", "The resistivity times λ is 11.9 × 10⁻¹⁶ Ω m² along b, 15.2 along a and 24.9 along c, with a harmonic mean of 15.8."]}, "run_times": {"this_property": ["r²SCAN single point with band energies (8 atoms, 288 k-points, bands at 102 k-points): 25 s on 4 vCPUs (AMD EPYC).", "r²SCAN single point with band energies, 6 runs (8 atoms, 288 k-points): from 8 s (bands at 320 k-points) to 27 s (bands at 1,540 k-points) on 16 vCPUs (AMD EPYC), summing to 88 s.", "BoltzTraP2, band interpolation and Boltzmann transport, 4 runs (8 atoms, 5 bands): from 7 s (102 irreducible k-points) to 18 s (1,540 irreducible k-points) on 4 vCPUs (AMD EPYC), summing to 41 s.", "Together these used 28 vCPU-minutes."]}}